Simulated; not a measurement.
{"formula": "CaBiO(CO3)F", "space_group": "Pcca", "property": "refractive index and optical absorption", "method": {"name": "r²SCAN by independent particles, moved to HSE06's gap, without excitons, local fields, phonons or spin–orbit coupling", "program": "dft", "known_error": "In our tests on 54 crystals with direct gaps over 1.2 eV, it missed the refractive index measured below the gap by 3% on average, while Abbe numbers were about a quarter too high, and absorption near the edge was often only half the measured."}, "notes": ["If p, d or f levels of Bi form a band edge, spin–orbit coupling mixes them, which can brighten a weak or forbidden transition, though not one that parity forbids.", "The onsets share the error of HSE06's gap. In our tests on 56 compounds of Tl, Pb or Bi, HSE06 without spin–orbit coupling missed the measured gap by 0.5 eV on average, and was usually too wide.", "The remaining notes are on the crystal's structure and ground state.", "With spin–orbit coupling a gap in r²SCAN is usually too narrow, so it needn't be nearer the real one than the gap without."], "caution": "Some of these results are doubtful; see the notes after them.", "structure": {"cell": {"a": 5.354, "b": 13.591, "c": 5.359}, "sites": [["Ca", "4c", 0, 0.4006, 0.25], ["Bi", "4c", 0, 0.0945, 0.25], ["C", "4c", 0, 0.7439, 0.25], ["O", "4c", 0, 0.8406, 0.25], ["O", "4d", 0.25, 0, 0.0027], ["O", "8f", 0.1482, 0.3007, 0.8973], ["F", "4e", 0.25, 0.5, 0.0125]], "relaxed_in": "r²SCAN", "starting_structure": "a measured one from the Crystallography Open Database"}, "values": {"refractive_index_at_long_wavelengths": 1.93, "electronic_permittivity": 3.71, "refractive_index_at_589_nm": 1.96, "refractive_index_at_589_nm_by_polarisation": {"along a": 1.98, "along b": 1.94, "along c": 1.97}, "birefringence_at_long_wavelengths": 0.031, "birefringence_at_589_nm": 0.035, "abbe_number": 34, "onset_of_direct_absorption_at_1_per_μm_eV": 5.15, "onset_above_band_gap_eV": 1.11, "onset_of_direct_absorption_at_10_per_μm_eV": 5.54, "direct_absorption_at_589_nm_per_μm": 0, "efficiency_of_an_ideal_solar_cell_0.5_μm_thick_by_direct_absorption_percent": 0.0}, "ground_state": {"method": "r²SCAN", "program": "dft", "energy_above_hull_meV_per_atom": 0, "magnetic_order": "none"}, "notes_on_the_results": {"notes": ["Every transition is moved up by 1.05 eV, which makes the least direct gap 4.04 eV, as in HSE06. That is also its band gap.", "The transition across r²SCAN's least direct gap, at Γ, is forbidden or nearly so: its Kane energy 2|p|²/m is under 0.01 eV. The first transition at that point whose mean Kane energy is 1 eV or more lies 1.85 eV higher.", "Direct absorption that is under 1 per μm, but can still matter in a thick piece, begins at the least direct gap of 4.04 eV.", "The polarisations' onsets lie close together: their spread, from where one reaches 1 per μm to where all do, is 0.02 eV.", "Up to 11 eV, the mean ε₂, smoothed, has peaks of 0.93 at 5.6 eV, 5.2 at 6.5 eV, 4.8 at 7.0 eV and 5.3 at 8.3 eV.", "Spin–orbit coupling, which is left out, narrows the least direct gap by 0.43 eV, and may move the onsets by as much.", "The remaining notes are on the crystal's structure and ground state.", "Without spin–orbit coupling, a wide gap in r²SCAN of an oxide of Bi is typically within about 10% of the measured edge of absorption."]}, "run_times": {"this_property": ["HSE06 single point with band energies (32 atoms, 36 k-points, bands at 1 k-point): 54 s on 16 vCPUs (AMD EPYC).", "r²SCAN single point with independent-particle optics, 2 runs (32 atoms, 50 k-points): 44 s (1 k-point for the optics, 68 empty bands) and 18 min (108 empty bands) on 4 vCPUs (AMD EPYC).", "Together these used 91 vCPU-minutes."]}}